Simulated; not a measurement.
{"series": "Wet etching of GeH₂(OH)–SnH₃, with 3 further water molecules", "what_changes": "the etchant", "about": "These values are gathered from the members' own records, and the series may have further members that aren't given here. A pair of members is compared in the methods that have both. The methods disagree on it if two put it in opposite orders, each by more than any stated margin, and it's otherwise too close to tell if one is within that margin. Signs are counted likewise. A percentage is null where the mean size is within the margin. Agreement between methods doesn't show that they're right.", "quantities": [{"quantity": "the free-energy barrier at 25 °C, in kJ/mol, as the largest rise from the separate reactants, their complex or an intermediate", "methods_and_checks": ["Each cluster is a free molecule, whose name gives the bond that breaks after a dash, or as atoms 1 and 2 of its SMILES, and one step's rate isn't a film's etch rate. The functionals' values are def2-TZVPD single points by PySCF 2.15.1, in SMD water unless another continuum is named, on B3LYP-D4's structures, which a learned potential proposed, and with B3LYP-D4's vibrations. Any CCSD(T) is Psi4 1.11's DLPNO, with MP2's correction to the basis limit and ωB97M-V's solvation. The separate reactants are the cluster alone, and the etchant with its waters, each at 1 mol/L but for water, which is pure. Every method's barrier is along the path whose top is the lowest found by ωB97M-V, though it may start from a minimum beside that path, and every method's highest free energy is on that same path, which needn't be the lowest by the other methods. These calculations missed their check against measurements. ωB97M-V's barriers are 13 kJ/mol (17%) off on average for molecules in water, and order 49 of 53 clearly different pairs rightly, but its differences are about as far off as the measured ones are large. Against films' etch rates it's 27 kJ/mol (30%) off for Si, Ge and their compounds, and 44 (54%) too low for metals' oxides. It orders only 24 of 35 clear pairs of films rightly, and wrongly makes nitride faster than silica in dilute HF, and Ge slower than Si in H₂O₂.", {"for": ["OH⁻"], "about": "Water's own path also runs in such a bath, so a barrier above water's doesn't mean that this etchant slows the step."}, {"for": ["H₂O₂, as an oxidant", "HO₂⁻, as an oxidant", "peracetic acid, as an oxidant"], "about": "In our oxidations by peroxides, ωB97M-V is on average 14 kJ/mol (about 12% of the barrier) above CCSD(T) at 100 highest saddles whose O–O is over 1.7 Å, by up to 49, but on average level with it at 292 shorter ones. So a barrier with a long O–O is probably too high, and its choice between two mechanisms with unlike O–O lengths is unreliable."}, {"for": ["H₂O₂, as an oxidant", "HO₂⁻, as an oxidant", "peracetic acid, as an oxidant"], "about": "The products' complex is the lowest oxidised form that was found, which may lie further steps beyond the last saddle."}], "members": [{"member": "water", "note": "Direct.", "ωB97M-V": 120.2, "PBE0-D3(BJ)": 115.6, "r²SCAN-D4": 108.8, "LC-ωPBE-D3(BJ)": 132.6, "ωB97M-V in C-PCM": 123.9}, {"member": "OH⁻", "note": "Direct.", "ωB97M-V": 77.1, "PBE0-D3(BJ)": 76.8, "r²SCAN-D4": 70.3, "LC-ωPBE-D3(BJ)": 86.0, "ωB97M-V in C-PCM": 72.7}, {"member": "HF", "note": "Associative.", "ωB97M-V": 114.6, "PBE0-D3(BJ)": 112.3, "r²SCAN-D4": 100.8, "LC-ωPBE-D3(BJ)": 125.3, "ωB97M-V in C-PCM": 119.6}, {"member": "F⁻", "note": "Direct.", "ωB97M-V": 122.7, "PBE0-D3(BJ)": 123.4, "r²SCAN-D4": 104.5, "LC-ωPBE-D3(BJ)": 134.7, "ωB97M-V in C-PCM": 100.9}, {"member": "HF₂⁻", "note": "Direct.", "ωB97M-V": 115.3, "PBE0-D3(BJ)": 115.1, "r²SCAN-D4": 101.9, "LC-ωPBE-D3(BJ)": 131.0, "ωB97M-V in C-PCM": 103.0}, {"member": "H₂O₂, as an oxidant", "note": "Oxidation in several steps.", "ωB97M-V": 128.2, "PBE0-D3(BJ)": 120.2, "LC-ωPBE-D3(BJ)": 146.0, "ωB97M-V in C-PCM": 130.0}, {"member": "HO₂⁻, as an oxidant", "note": "Oxidation in one step.", "ωB97M-V": 81.6, "PBE0-D3(BJ)": 68.0, "r²SCAN-D4": 38.4, "LC-ωPBE-D3(BJ)": 108.0, "ωB97M-V in C-PCM": 60.7}, {"member": "peracetic acid, as an oxidant", "note": "Oxidation in one step. Its record lists a doubt.", "ωB97M-V": 114.2, "PBE0-D3(BJ)": 107.6, "LC-ωPBE-D3(BJ)": 132.5, "ωB97M-V in C-PCM": 124.9}]}, {"quantity": "the path's highest free energy above the separate reactants at 25 °C, in kJ/mol", "methods_and_checks": ["Each cluster is a free molecule, whose name gives the bond that breaks after a dash, or as atoms 1 and 2 of its SMILES, and one step's rate isn't a film's etch rate. The functionals' values are def2-TZVPD single points by PySCF 2.15.1, in SMD water unless another continuum is named, on B3LYP-D4's structures, which a learned potential proposed, and with B3LYP-D4's vibrations. Any CCSD(T) is Psi4 1.11's DLPNO, with MP2's correction to the basis limit and ωB97M-V's solvation. The separate reactants are the cluster alone, and the etchant with its waters, each at 1 mol/L but for water, which is pure. Every method's barrier is along the path whose top is the lowest found by ωB97M-V, though it may start from a minimum beside that path, and every method's highest free energy is on that same path, which needn't be the lowest by the other methods. These calculations missed their check against measurements. ωB97M-V's barriers are 13 kJ/mol (17%) off on average for molecules in water, and order 49 of 53 clearly different pairs rightly, but its differences are about as far off as the measured ones are large. Against films' etch rates it's 27 kJ/mol (30%) off for Si, Ge and their compounds, and 44 (54%) too low for metals' oxides. It orders only 24 of 35 clear pairs of films rightly, and wrongly makes nitride faster than silica in dilute HF, and Ge slower than Si in H₂O₂.", {"for": ["OH⁻"], "about": "Water's own path also runs in such a bath, so a barrier above water's doesn't mean that this etchant slows the step."}, {"for": ["H₂O₂, as an oxidant", "HO₂⁻, as an oxidant", "peracetic acid, as an oxidant"], "about": "In our oxidations by peroxides, ωB97M-V is on average 14 kJ/mol (about 12% of the barrier) above CCSD(T) at 100 highest saddles whose O–O is over 1.7 Å, by up to 49, but on average level with it at 292 shorter ones. So a barrier with a long O–O is probably too high, and its choice between two mechanisms with unlike O–O lengths is unreliable."}, {"for": ["H₂O₂, as an oxidant", "HO₂⁻, as an oxidant", "peracetic acid, as an oxidant"], "about": "The products' complex is the lowest oxidised form that was found, which may lie further steps beyond the last saddle."}], "members": [{"member": "water", "ωB97M-V": 120.2, "PBE0-D3(BJ)": 115.6, "r²SCAN-D4": 108.8, "LC-ωPBE-D3(BJ)": 132.6, "ωB97M-V in C-PCM": 123.9}, {"member": "OH⁻", "ωB97M-V": 77.1, "PBE0-D3(BJ)": 76.8, "r²SCAN-D4": 70.3, "LC-ωPBE-D3(BJ)": 86.0, "ωB97M-V in C-PCM": 72.7}, {"member": "HF", "ωB97M-V": 114.6, "PBE0-D3(BJ)": 112.3, "r²SCAN-D4": 100.8, "LC-ωPBE-D3(BJ)": 125.3, "ωB97M-V in C-PCM": 119.6}, {"member": "F⁻", "ωB97M-V": 122.7, "PBE0-D3(BJ)": 123.4, "r²SCAN-D4": 104.5, "LC-ωPBE-D3(BJ)": 134.7, "ωB97M-V in C-PCM": 100.9}, {"member": "HF₂⁻", "ωB97M-V": 115.3, "PBE0-D3(BJ)": 115.1, "r²SCAN-D4": 101.9, "LC-ωPBE-D3(BJ)": 131.0, "ωB97M-V in C-PCM": 103.0}, {"member": "H₂O₂, as an oxidant", "ωB97M-V": 128.2, "PBE0-D3(BJ)": 120.2, "LC-ωPBE-D3(BJ)": 146.0, "ωB97M-V in C-PCM": 130.0}, {"member": "HO₂⁻, as an oxidant", "ωB97M-V": 81.6, "PBE0-D3(BJ)": 68.0, "r²SCAN-D4": 38.4, "LC-ωPBE-D3(BJ)": 108.0, "ωB97M-V in C-PCM": 60.7}, {"member": "peracetic acid, as an oxidant", "ωB97M-V": 114.2, "PBE0-D3(BJ)": 107.6, "LC-ωPBE-D3(BJ)": 132.5, "ωB97M-V in C-PCM": 124.9}]}, {"quantity": "the free energy of the whole reaction with the neutral reagent, between separate molecules with no explicit water at 25 °C, in kJ/mol", "methods_and_checks": ["Each cluster is a free molecule, whose name gives the bond that breaks after a dash, or as atoms 1 and 2 of its SMILES, and one step's rate isn't a film's etch rate. The functionals' values are def2-TZVPD single points by PySCF 2.15.1, in SMD water unless another continuum is named, on B3LYP-D4's structures, which a learned potential proposed, and with B3LYP-D4's vibrations. Any CCSD(T) is Psi4 1.11's DLPNO, with MP2's correction to the basis limit and ωB97M-V's solvation. The separate reactants are the cluster alone, and the etchant with its waters, each at 1 mol/L but for water, which is pure.", "Against eight measured equilibria, ωB97M-V's net reactions are 28 kJ/mol (109%) too favourable for the four in which HF replaces a borate's OH, and 6 (47%) off on average for the rest.", {"for": ["HF"], "about": "Against the NBS tables (Wagman et al., J. Phys. Chem. Ref. Data 11, Suppl. 2, 1982), ωB97M-V in SMD hydrates a lone HF 14 kJ/mol (43%) too weakly, and a water 4 kJ/mol (16%) too strongly, which by itself makes the side with HF too high."}], "members": [{"member": "water", "ωB97M-V": -8.8, "PBE0-D3(BJ)": 3.4, "r²SCAN-D4": -7.0, "LC-ωPBE-D3(BJ)": -6.7, "CCSD(T)": -2.1, "ωB97M-V in C-PCM": -11.2}, {"member": "HF", "ωB97M-V": -39.6, "PBE0-D3(BJ)": -25.4, "r²SCAN-D4": -38.5, "LC-ωPBE-D3(BJ)": -37.2, "CCSD(T)": -29.2, "ωB97M-V in C-PCM": -38.1}, {"member": "H₂O₂, as an oxidant", "ωB97M-V": -358.6, "PBE0-D3(BJ)": -341.7, "r²SCAN-D4": -354.9, "LC-ωPBE-D3(BJ)": -359.0, "CCSD(T)": -371.2, "ωB97M-V in C-PCM": -353.1}, {"member": "peracetic acid, as an oxidant", "ωB97M-V": -361.9, "PBE0-D3(BJ)": -342.7, "r²SCAN-D4": -348.7, "LC-ωPBE-D3(BJ)": -363.4, "CCSD(T)": -371.9, "ωB97M-V in C-PCM": -354.5}], "agreement": {"margin": 4.0, "all methods": {"on_each_member's_sign": {"agree": 3, "disagree": 0, "too_close_to_tell": 1}, "on_each_pair's_order": {"agree": 5, "disagree": 1}}, "PBE0-D3(BJ) against ωB97M-V": {"on_each_member's_sign": {"agree": 3, "disagree": 0, "too_close_to_tell": 1}, "on_each_pair's_order": {"agree": 5, "disagree": 0, "too_close_to_tell": 1}, "mean_difference": 15.6, "mean_absolute_difference_as_percent_of_the_mean_size": 8.1, "mean_absolute_difference_in_changes_between_members_as_percent_of_their_mean_size": 1.7}, "r²SCAN-D4 against ωB97M-V": {"on_each_member's_sign": {"agree": 4, "disagree": 0}, "on_each_pair's_order": {"agree": 5, "disagree": 0, "too_close_to_tell": 1}, "mean_difference": 4.95, "mean_absolute_difference_as_percent_of_the_mean_size": 2.6, "mean_absolute_difference_in_changes_between_members_as_percent_of_their_mean_size": 2.8}, "LC-ωPBE-D3(BJ) against ωB97M-V": {"on_each_member's_sign": {"agree": 4, "disagree": 0}, "on_each_pair's_order": {"agree": 5, "disagree": 0, "too_close_to_tell": 1}, "mean_difference": 0.65, "mean_absolute_difference_as_percent_of_the_mean_size": 0.8, "mean_absolute_difference_in_changes_between_members_as_percent_of_their_mean_size": 1.0}, "CCSD(T) against ωB97M-V": {"on_each_member's_sign": {"agree": 3, "disagree": 0, "too_close_to_tell": 1}, "on_each_pair's_order": {"agree": 5, "disagree": 0, "too_close_to_tell": 1}, "mean_difference": -1.37, "mean_absolute_difference_as_percent_of_the_mean_size": 5.2, "mean_absolute_difference_in_changes_between_members_as_percent_of_their_mean_size": 6.2}, "ωB97M-V in C-PCM against ωB97M-V": {"on_each_member's_sign": {"agree": 4, "disagree": 0}, "on_each_pair's_order": {"agree": 5, "disagree": 0, "too_close_to_tell": 1}, "mean_difference": 3.0, "mean_absolute_difference_as_percent_of_the_mean_size": 2.2, "mean_absolute_difference_in_changes_between_members_as_percent_of_their_mean_size": 2.4}}}]}